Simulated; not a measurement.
{"formula": "La2SeSF2", "space_group": "P4mm", "property": "dielectric response", "method": {"name": "r²SCAN perturbation theory, at 0 K", "program": "dft", "known_error": "In our tests against measurements, in r²SCAN, electronic permittivities of main-group and closed-shell compounds were typically 4% too high (65 crystals), and static ones under 20 were 4% off (85, mostly measured at room temperature)."}, "notes": ["The indices and the reflectance, at normal incidence, hold well below the gap and above the vibrations, and the polarisability is by Clausius and Mossotti's relation. A single permittivity is a mean over directions, and the single index and the reflectance follow from the mean electronic permittivity. The principal indices are listed lowest first, and the birefringence is their spread.", "Tensors have x along a and y in the plane of a and b, and a Born tensor is that of the atom at its site's listed position, with a row for each direction of the field. An element's sites are numbered in the structure's order.", "The listed frequencies are harmonic, at Γ and transverse, with each degenerate set given once. Stability away from Γ wasn't calculated.", "The static permittivity is for a cell that keeps its shape, so it leaves out any part from a piezoelectric strain.", "The remaining notes are on the crystal's structure and ground state.", "The gap in r²SCAN is typically 20 to 30% too narrow, by our tests."], "caution": "Some of these results are doubtful; see the notes after them.", "structure": {"cell": {"a": 4.106, "c": 7.08}, "sites": [["La", "1a", 0, 0, 0], ["La", "1b", 0.5, 0.5, 0.4475], ["Se", "1a", 0, 0, 0.5746], ["S", "1b", 0.5, 0.5, 0.8783], ["F", "2c", 0.5, 0, 0.2232]], "relaxed_in": "r²SCAN", "starting_structure": "a calculated one from the Open Quantum Materials Database"}, "values": {"static_permittivity": 17.8, "electronic_permittivity": 5.52, "ionic_permittivity": 12.2, "refractive_index": 2.35, "principal_refractive_indices": [2.173, 2.433, 2.433], "birefringence": 0.261, "reflectance_below_the_gap": 0.162, "electronic_polarisability_Å3_per_formula_unit": 17.1, "static_permittivity_tensor": [[18.1, 0, 0], [0, 18.1, 0], [0, 0, 17.1]], "electronic_permittivity_tensor": [[5.92, 0, 0], [0, 5.92, 0], [0, 0, 4.72]], "born_charges_e": [{"site": "La1", "mean": 4.23, "tensor": [[4.26, 0, 0], [0, 4.26, 0], [0, 0, 4.16]]}, {"site": "La2", "mean": 4.2, "tensor": [[4.32, 0, 0], [0, 4.32, 0], [0, 0, 3.96]]}, {"site": "Se", "mean": -2.35, "tensor": [[-2.73, 0, 0], [0, -2.73, 0], [0, 0, -1.58]]}, {"site": "S", "mean": -2.5, "tensor": [[-2.88, 0, 0], [0, -2.88, 0], [0, 0, -1.74]]}, {"site": "F", "mean": -1.79, "tensor": [[-1.49, 0, 0], [0, -1.47, 0], [0, 0, -2.4]]}], "infrared_active_frequencies_cm-1": [84, 142, 156, 160, 184, 200, 202, 265, 318], "permittivity_that_each_adds": [0.36, 2.24, 3.65, 0.73, 3.69, 0.43, 0.76, 0.02, 0.38], "other_optical_frequencies_cm-1": [244], "highest_polar_longitudinal_frequency_cm-1": 387}, "ground_state": {"method": "r²SCAN", "program": "dft", "energy_above_hull_meV_per_atom": 14, "magnetic_order": "none"}, "notes_on_the_results": {"notes": ["The k-mesh may be coarse for the vibrations. It wasn't refined further, since a small error in their forces would change the static permittivity by under 4%.", "Of the 12.2 that the ions add to the mean permittivity, 3.69 comes from the vibration at 184 cm⁻¹ (kinetic energy 58% S, 23% F and 11% La), 3.65 from that at 156 cm⁻¹ (61% Se and 34% La) and 2.24 from that at 142 cm⁻¹ (60% La, 25% Se and 11% S). The lowest vibration that adds 0.1 or more is at 84 cm⁻¹ (86% La and 12% Se), and adds 0.36. The polar vibrations' mean frequency, weighted by what each adds and taken over inverse squares, is 159 cm⁻¹.", "The lowest optical vibration's kinetic energy is 86% La and 12% Se, and the highest one's 75% F and 21% S."]}, "run_times": {"this_property": ["r²SCAN DFPT Γ-point phonons, permittivity and Born charges with their ground state (6 atoms, 128 k-points, further k-points of its own for the field's response): 58 s on 4 vCPUs (AMD EPYC)."]}}